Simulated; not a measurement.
{"series": "cyclo[C(CCH)CHCHCHCH]*, on the clean faces of conductors", "what_changes": "the face", "about": "These values are gathered from the members' own records, and the series may have further members that aren't given here. A pair of members is compared in the methods that have both. The methods disagree on it if two put it in opposite orders, each by more than any stated margin, and it's otherwise too close to tell if one is within that margin. Signs are counted likewise. A percentage is null where the mean size is within the margin. Agreement between methods doesn't show that they're right.", "quantities": [{"quantity": "the energy of 7 CH4(g) → cyclo[C(CCH)CHCHCHCH]* + 11.5 H2(g), in eV", "methods_and_checks": ["Plane-wave PAW DFT. rev-vdW-DF2 made the structures and vibrations, from starts that learned potentials proposed, and r²SCAN+rVV10, optB88-vdW and RPBE are single points on those structures. optB88-vdW is close kin to rev-vdW-DF2, so their agreement shows little, and RPBE has no dispersion, so it binds large fragments too weakly. A star marks what is adsorbed. Each fragment is alone in its cell on a clean face, where a film that grows is crowded and rough. Energies are electronic, with no zero-point energy unless they say so. Against 9 binding energies of H, O and small molecules on Ru, Rh and Ir, derived from measurements, the mean absolute error was 0.33 eV (29% of the mean size) in rev-vdW-DF2, 0.49 (43%) in r²SCAN+rVV10, 0.33 (29%) in optB88-vdW and 0.29 (25%) in RPBE. In rev-vdW-DF2, all of them were too strong. RPBE's error is mostly that of NH₃ and two alkanes, which it binds too weakly or not at all. In rev-vdW-DF2, 7 differences between them of over 0.2 eV (0.61 on average) were 25% off, and 100% had the right sign. So rev-vdW-DF2 missed our pass mark (0.2 eV and 25%, with differences under 50% off and 85% right in sign). Trends between faces are barely tested. No measured case had a halogen, a precursor or a large ligand, or was on Mo or a compound."], "members": [{"member": "CoAl(110)", "rev-vdW-DF2": 6.94, "r²SCAN+rVV10": 7.61, "optB88-vdW": 7.18, "RPBE": 9.38}, {"member": "IrAl(110)", "rev-vdW-DF2": 7.72, "r²SCAN+rVV10": 8.55, "optB88-vdW": 7.86, "RPBE": 9.93}, {"member": "Mo(110)", "rev-vdW-DF2": 5.11, "r²SCAN+rVV10": 5.88, "optB88-vdW": 5.31, "RPBE": 7.6}], "agreement": {"margin": 0.05, "all methods but RPBE": {"on_each_member's_sign": {"agree": 3, "disagree": 0}, "on_each_pair's_order": {"agree": 3, "disagree": 0}}, "all methods": {"on_each_member's_sign": {"agree": 3, "disagree": 0}, "on_each_pair's_order": {"agree": 3, "disagree": 0}}, "r²SCAN+rVV10 against rev-vdW-DF2": {"on_each_member's_sign": {"agree": 3, "disagree": 0}, "on_each_pair's_order": {"agree": 3, "disagree": 0}, "mean_difference": 0.757, "mean_absolute_difference_as_percent_of_the_mean_size": 11.5, "mean_absolute_difference_in_changes_between_members_as_percent_of_their_mean_size": 6.1}, "optB88-vdW against rev-vdW-DF2": {"on_each_member's_sign": {"agree": 3, "disagree": 0}, "on_each_pair's_order": {"agree": 3, "disagree": 0}, "mean_difference": 0.193, "mean_absolute_difference_as_percent_of_the_mean_size": 2.9, "mean_absolute_difference_in_changes_between_members_as_percent_of_their_mean_size": 3.8}, "RPBE against rev-vdW-DF2": {"on_each_member's_sign": {"agree": 3, "disagree": 0}, "on_each_pair's_order": {"agree": 3, "disagree": 0}, "mean_difference": 2.38, "mean_absolute_difference_as_percent_of_the_mean_size": 36.1, "mean_absolute_difference_in_changes_between_members_as_percent_of_their_mean_size": 10.7}}}]}